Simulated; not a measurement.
{"formula": "BaMg4Sn8", "space_group": "I4/mmm", "property": "optical response and colour of a metal", "method": {"name": "r²SCAN", "program": "dft", "known_error": "In our tests on 21 metals, its reflectance near 633 nm missed the measured one by 4 percentage points in the median, but by 19 to 28 in copper, TiN and AuAl₂, and in an earlier test by 38 in VN."}, "notes": ["The spectrum is that of independent particles, without local fields or spin–orbit coupling. The free electrons' damping isn't calculated, but taken as 0.1 eV. The transitions between bands are smeared by 0.1 eV, and their lifetimes, which would smooth peaks and dips, are left out.", "A reflectance is a flat surface's at normal incidence, and the colour is that of its mirror reflection in daylight. They and ε are means over polarisations. The film is free-standing and has that mean ε, and the sunlight is AM1.5G. The sphere is far smaller than the wavelength, and a value for a range is a mean over photon energy.", "The lowest plasmon is taken as the first energy at which ε₁ rises through zero with an ε₂ under 2, or under 5 if that zero is sharp. The strongest peak of energy loss can lie far higher. Over 8 eV ε₁ often grazes zero, so the plasmon can be many eV wide, and another zero could have counted. Its energy hasn't been tested against measurement.", "The remaining notes are on the crystal's structure and ground state.", "r²SCAN puts grey tin, the reference for Sn, about 0.1 eV per atom too far below white tin, the metal (against the real difference in Mehl et al., arXiv:2010.07168). So a metal's formation energy can be about 0.1 eV too high for each Sn atom, as our fit to measured intermetallics also finds, with a wide scatter. That changes its energy above the hull only where elemental Sn is a competing phase."], "values": {"unscreened_plasma_energy_of_free_electrons_eV": 5.25, "least_unscreened_plasma_energy_over_polarisations_eV": 5.19, "polarisation_of_plasmon_and_onset": "none, as they are those of the mean ε", "lowest_plasmon_eV": 12.33, "interband_onset_eV": null, "reflectance_percent": {"450 nm": 73, "550 nm": 74, "633 nm": 74, "650 nm": 74}, "permittivity_at_633_nm": {"ε1": -21, "ε2": 27}, "interband_ε2": {"0.5 eV": 152, "0.75 eV": 79, "1 eV": 56, "1.25 eV": 49, "1.5 eV": 37, "2 eV": 25, "3 eV": 12, "5 eV": 2.7}, "plasmonic_quality_−ε1/ε2_at_633_nm": 0.78, "colour_CIELAB": {"L*": 89, "a*": 0, "b*": 1, "C*": 1}, "sunlight_absorbed_by_an_opaque_piece_percent": 23, "daylight_through_a_10_nm_film_percent": 15, "width_of_hyperbolic_range_eV": 0.0, "absorption_of_a_small_sphere_in_water_um2_per_um3": {"400 to 700 nm": 9.6, "700 to 1350 nm": 2.5}, "mean_interband_ε2_from_800_to_2500_nm": 68}, "structure": {"cell": {"a": 10.505, "c": 6.295}, "sites": [["Ba", "2a", 0, 0, 0], ["Mg", "8f", 0.25, 0.25, 0.25], ["Sn", "8i", 0.348, 0, 0], ["Sn", "8j", 0.282, 0.5, 0]], "relaxed_in": "r²SCAN", "starting_structure": "a calculated one from the Alexandria database"}, "ground_state": {"method": "r²SCAN", "program": "dft", "energy_above_hull_meV_per_atom": 170, "magnetic_order": "none"}, "notes_on_the_results": {"notes": ["The free electrons' plasma energy is 5.25 eV (5.3 across c and 5.2 along c). With the transitions between bands, the lowest plasmon lies at 12.33 eV, where the mean ε₁ rises through zero and ε₂, with the free electrons' part, is 0.20.", "The mean ε₂ of the transitions between bands is already over 1 at 0.3 eV, the lowest energy that is looked at, so no onset is given. A clear window, in which it stays under 1 just above the plasmon, is looked for only where the plasmon lies under 5 eV.", "At 633 nm, depending on the polarisation, it reflects 76% across c and 71% along c, a contrast of 6 points by the unrounded values.", "The absorption of a small sphere of it in water has no strong, clear peak between 0.5 and 5 eV, but rises to 92 μm² per μm³ by 5 eV. The sphere's plasmon needs ε₁ near −3.5 and a small ε₂."]}, "run_times": {"this_property": ["r²SCAN single point with independent-particle optics (13 atoms, 160 k-points, 80-point k-mesh for the optics, 185 bands, k·p interpolation between the k-points): 2.4 min on 4 vCPUs (Intel Xeon)."]}}